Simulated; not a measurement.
{"formula": "BiGaO3", "space_group": "Pcca", "property": "point defect", "of": {"defect": "O vacancy", "site": ["O", "4c", 0, 0.3624, 0.25]}, "method": {"name": "r²SCAN supercell at one k-point, searched from several starting structures in PBEsol, corrected for its size, and set against HSE06's band edges", "program": "VASP 6.6.1, with our DFT code for the band edges and the permittivity, and pydefect 0.10.1 for the correction", "known_error": "Seven anion vacancies' levels were 0.6 eV from measured ones on average; formation energies were 0.5 eV off for Schottky and Frenkel pairs, nearly all in halides, and a like calculation of neutral oxygen vacancies was 0.8 eV off."}, "notes": ["In such a compound of Bi, HSE06's gap may be too wide as well as too narrow, and the levels' depths err with it. The edges' error also passes into the formation energies of charged states, and of those with a shallow or localised carrier.", "The remaining notes are on the crystal's structure and ground state.", "The measured crystal that matches it was made under high pressure, and may be only metastable at normal pressure.", "With spin–orbit coupling a gap in r²SCAN is usually too narrow, so it needn't be nearer the real one than the gap without."], "caution": "Some of these results are doubtful; see the notes after them.", "values": {"host_band_gap_eV": 3.11, "stable_charges": [2, 0], "further_charges_may_be_stable": true, "transition_levels": [{"charges": "+2/0", "above_valence_band_eV": 2.82, "below_conduction_band_eV": 0.29}], "formation_energy_with_fermi_level_at_valence_band_top_eV": {"+2": -3.37, "0": 2.27}, "formation_energy_with_fermi_level_in_mid_gap_eV": -0.26, "growth_for_these_energies": {"favours_the_defect": "most", "chemical_potentials_from_elements_at_0_K_eV": {"O": -2.14}, "in_equilibrium_with": ["the phases into which the crystal would decompose, in its place", "elemental Bi", "solid Bi₂Ga₄O₉ from the Materials Project"]}, "opposite_growth": {"chemical_potentials_from_elements_at_0_K_eV": {"O": -1.1}, "in_equilibrium_with": ["the phases into which the crystal would decompose, in its place", "O₂ gas at 1000 K and 1 bar"], "adds_to_formation_energy_eV": 1.04}}, "structure": {"cell": {"a": 5.433, "b": 5.14, "c": 9.969}, "sites": [["Bi", "4d", 0.25, 0, 0.1106], ["Ga", "4e", 0.25, 0.5, 0.3573], ["O", "4c", 0, 0.3624, 0.25], ["O", "8f", 0.0973, 0.2311, 0.9479]], "relaxed_in": "r²SCAN", "starting_structure": "a measured one from the Crystallography Open Database"}, "ground_state": {"method": "r²SCAN", "program": "our DFT code", "energy_above_hull_meV_per_atom": 16, "magnetic_order": "none"}, "notes_on_the_results": {"notes": ["The perfect crystal gains by a distortion that a defect or a carrier set off in another calculation, so it is probably unstable at 0 K, and these numbers are for the undistorted form.", "Charges from +2 to 0 were calculated, in a supercell of 80 atoms whose images lie 10.9 Å apart. There, at one mean-value k-point, away from Γ, VASP relaxed eight defect structures with PBEsol, and then, with r²SCAN, the best at each charge that the defect held. A relaxation stops, often at its first step in the second functional, once it is predicted to gain under 4 meV more in the first or 8 meV in the second, and that gain is counted. One that runs out of steps may have up to 50 meV left. The size correction (after Kumagai and Oba) uses a static permittivity of 13 to 61 by axis. Of two sites it is on the one that is lowest at a charge of +2, by 0.77 eV in PBEsol. Its other charges were started only there, and on another site its levels may differ.", "Aligned by the mean electrostatic potential, HSE06's valence-band top lies 0.52 eV below r²SCAN's, and its conduction-band bottom 0.20 eV above r²SCAN's, whose gap is 2.38 eV with the supercell's settings. These values leave out spin–orbit coupling, which narrows the ground state's gap by 0.19 eV. Unless it is said below, a deep level stays put while those edges move, so its depth changes by that edge's shift.", "The level (+2/0) takes more than one electron at once (negative U), and there the charge +1 lies 0.25 eV higher by a hydrogen-like estimate.", "At a charge of +2, its 2 nearest Ga (at first 1.87 Å away) move about 0.85 Å outwards. At a charge of 0, its 2 nearest Ga (at first 1.87 Å away) move about 0.3 Å inwards.", "These energies put the crystal 16 meV per atom above its competing phases of other formulas, which is within the functional's error, so it is taken as level with them, which narrows the chemical potentials' range or fixes them.", "No run was made at a negative charge, since the search stops where PBEsol shows no level of the defect's own for more electrons, so such a state isn't ruled out.", "O₂ is taken as no richer than at 1000 K and 1 bar, and all else is at 0 K. With the Fermi level less than 1.68 eV above the valence-band top its energy is below zero, so it would form until it had pushed the Fermi level back.", "The remaining notes are on the crystal's structure and ground state.", "Only estimates put some other structures of this formula higher, so one may still be lower. They rest partly on a stored DFT result in our DFT code's r²SCAN+rVV10, shifted by a fit to the scale of our DFT code's r²SCAN, and partly on a structure that a learned potential relaxed, and DFT didn't.", "Without spin–orbit coupling, a wide gap in r²SCAN of an oxide of Bi is typically within about 10% of the measured edge of absorption."]}, "run_times": {"this_property": ["Our DFT code, r²SCAN single point (20 atoms, 36 k-points): 12 s on 4 vCPUs (Intel Xeon Platinum 8259CL).", "Our DFT code, HSE06 single point with band energies (20 atoms, 54 k-points, bands at 2 k-points): 89 s on 16 vCPUs (AMD EPYC).", "Our DFT code, r²SCAN single point with band energies (20 atoms, 64 k-points, bands at 4 k-points): 13 s on 4 vCPUs (AMD EPYC).", "Our DFT code, r²SCAN DFPT Γ-point phonons, permittivity and Born charges with their ground state (20 atoms, 72 k-points, further k-points of its own for the field's response): 4.6 min on 4 vCPUs (Intel Xeon 6975P-C).", "Our DFT code, r²SCAN DFPT Γ-point phonons with their ground state (20 atoms, 216 k-points): 2.4 min on 16 vCPUs (Intel Xeon).", "pydefect, finite-size charge corrections, 6 runs: 2 to 3 s each on 4 vCPUs (AMD EPYC), summing to 15 s.", "Its runs, timed or not, include those on the perfect crystal, and any on an element, but not those behind its hull of competing phases."]}}